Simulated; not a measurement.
{"formula": "Cs2CaCdCl6", "space_group": "Fm-3m", "property": "effective masses", "method": {"name": "r²SCAN+rVV10 without spin–orbit coupling or phonons, as the bare bands' conductivity masses, averaged over each edge's carriers at 300 K", "program": "The DFT code and BoltzTraP2 26.3.1", "known_error": "In our tests against HSE06 with spin–orbit coupling, r²SCAN's mean masses were 8% off for the electrons of 12 semiconductors and 13% off for the holes of nine, which were mostly too light."}, "notes": ["The distance to the next band is the least at one k-point, among the states within 0.1 eV of the edge.", "Spin–orbit coupling splits a degenerate valence top, and in our tests on nine cubic crystals made the holes' density-of-states mass 1.8 times lighter.", "The remaining notes are on the crystal's structure and ground state.", "The gap of a halide in r²SCAN+rVV10 is typically 25 to 35% too narrow, by our tests."], "structure": {"cell": {"a": 10.582}, "sites": [["Cs", "8c", 0.25, 0.25, 0.25], ["Ca", "4a", 0, 0, 0], ["Cd", "4b", 0.5, 0.5, 0.5], ["Cl", "24e", 0.2537, 0, 0]], "relaxed_in": "r²SCAN+rVV10", "starting_structure": "a calculated one from the Alexandria database"}, "values": {"electron_mass_mₑ": 0.46, "electron_density_of_states_mass_mₑ": 0.45, "effective_density_of_conduction_states_at_300_K_per_cm3": 7.5e+18, "conduction_bottom_at": "Γ", "distance_to_the_next_conduction_band_eV": 1.75, "hole_mass_mₑ": 2.4, "hole_density_of_states_mass_mₑ": 9.0, "effective_density_of_valence_states_at_300_K_per_cm3": 6.8e+20, "valence_top_at": "Γ", "distance_to_the_next_valence_band_eV": 0.0}, "ground_state": {"method": "r²SCAN+rVV10", "program": "dft", "energy_above_hull_meV_per_atom": 0, "magnetic_order": "none"}, "notes_on_the_results": {"notes": ["Three bands meet at the valence top, to within 5 meV."]}, "run_times": {"this_property": ["r²SCAN+rVV10 single point with band energies, 3 runs (10 atoms, 3×3×3 k-mesh): from 5 s (bands at 1 k-point) to 11 s (bands at 36 k-points) on 4 vCPUs (Intel Xeon), summing to 23 s.", "r²SCAN+rVV10 single point with band energies, 4 runs (10 atoms, 3×3×3 k-mesh): from 8 s (bands at 245 k-points) to 15 s (bands at 320 k-points) on 16 vCPUs (Intel Xeon), summing to 42 s.", "BoltzTraP2, band interpolation and Boltzmann transport (10 atoms, 7 bands, 353 irreducible k-points): 9 s on 4 vCPUs (AMD EPYC).", "Together these used 13 vCPU-minutes."]}}